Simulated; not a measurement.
{"formula": "FeIn2O4", "space_group": "I4_1/amd", "property": "magnetic ground state among collinear orders", "method": {"name": "r²SCAN+U (U = 2.5 eV on Fe)", "program": "dft", "known_error": "On oxides and halides with a U in our tests, it told rightly whether a magnet has a net moment or is an antiferromagnet in 158 of 184, missed measured ordered moments by 0.3 μB on average, and gave an order to 10 of 11 that really have none. Its competing phases and elements may have used one too. Put on one zero, their energies agreed within 0.13 meV per atom in nine of ten, but about one magnetic run in fifty ended in another state."}, "notes": ["The moments are spins alone, and a site's is that within a sphere whose radius is about 0.4 of its atom's shortest bond.", "In our tests on oxides, the gap in r²SCAN with a U missed measured ones by 0.5 eV on average, and was about as often too wide as too narrow."], "caution": "Some of these results are doubtful; see the notes after them.", "structure": {"origin_choice": 2, "cell": {"a": 6.308, "c": 9.142}, "sites": [["Fe", "4a", 0, 0.75, 0.125], ["In", "8d", 0, 0, 0.5], ["O", "16h", 0, 0.0119, 0.261]], "relaxed_in": "r²SCAN+U (U = 2.5 eV on Fe)", "starting_structure": "a calculated one from the Open Quantum Materials Database"}, "values": {"magnetic_order": "antiferromagnetic", "kind_of_order_is_decided_in_this_method": true, "net_moment_μB_per_formula_unit": 0.0, "site_moments_μB": {"Fe": [3.41, -3.41], "O": [0.03, -0.03]}, "list_of_orders": [{"order": "spins opposed in 3/4 of the Fe–Fe pairs at 3.90 Å and half at 6.31 Å", "energy_meV_per_magnetic_atom": -5.9}, {"order": "the ground state's order (spins opposed in all of the Fe–Fe pairs at 3.90 Å and none at 6.31 Å)", "energy_meV_per_magnetic_atom": -5.9}, {"order": "spins opposed in half of the Fe–Fe pairs at 3.90 Å and none at 6.31 Å", "energy_meV_per_magnetic_atom": -4.9}, {"order": "spins opposed in half of the Fe–Fe pairs at 3.90 Å and all at 6.31 Å", "energy_meV_per_magnetic_atom": -4.9}, {"order": "parallel spins", "energy_meV_per_magnetic_atom": 0}]}, "ground_state": {"method": "r²SCAN+U", "program": "dft", "energy_above_hull_meV_per_atom": 36}, "notes_on_the_results": {"notes": ["By their coarse meshes of k-points, the list's energies can be several meV off.", "The lowest calculated mixture of competing phases rests on the fitted energy of Fe, with which that metal's compounds are usually off by 0.1 eV for each of its atoms, and seldom by over 0.3. Alloys and other metal-rich compounds of Fe are left out in r²SCAN+U, and one of them might lower the mixture.", "Spins are opposed in all of the Fe–Fe pairs at 3.89 Å. The spins form alternating (001) layers, 2.3 Å apart.", "This is the lowest state found from seven collinear starts. The list's distances and energies, per Fe, are from rougher runs with fewer k-points, on the structure relaxed from parallel spins. With the two compared states relaxed and with the full k-points, this state lies 5.8 meV per Fe below parallel spins. The list leaves out further states, from −2.9 up.", "The electrons with a U may settle in several states, and this is the lowest that a search found in this cell."]}}